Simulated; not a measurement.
{"formula": "ZnCo(PO4)(OH)", "space_group": "P-1", "property": "band gap and magnetic moments under pressure", "method": {"name": "r²SCAN+U (U = 2.3 eV on Co), from cells of slightly less and more volume with the shape and atoms relaxed, at 0 K", "program": "dft", "known_error": "In our tests of r²SCAN on nine mostly stiff crystals without moments, the gap's dE/d ln V was on average 1.0 eV from the measured one and its dE/dP 7 meV per GPa, though a soft crystal's error per GPa can be many times that, and those tests say nothing of a magnet's slopes."}, "notes": ["The remaining notes are on the crystal's structure and ground state.", "In our tests on oxides, the gap in r²SCAN with a U missed measured ones by 0.5 eV on average, and was about as often too wide as too narrow.", "r²SCAN+U can choose the wrong magnetic order, or give one to a crystal that really has none."], "caution": "Some of these results are doubtful; see the notes after them.", "values": {"gap_slope_with_pressure_meV_per_GPa": 9.6, "gap_slope_with_log_volume_eV": -0.52, "least_direct_gap_slope_with_log_volume_eV": -0.52, "log_moment_slope_with_log_volume": 0.0, "hydrostatic_bulk_modulus_GPa": 54.3}, "structure": {"cell": {"a": 5.27, "b": 5.581, "c": 7.371, "alpha": 94.79, "beta": 100.01, "gamma": 92.91}, "sites": [["Zn", "2i", 0.3878, 0.292, 0.3655], ["Co", "1a", 0, 0, 0], ["Co", "1c", 0, 0.5, 0], ["H", "2i", 0.0922, 0.7573, 0.7196], ["P", "2i", 0.4444, 0.2019, 0.7821], ["O", "2i", 0.0523, 0.2742, 0.2179], ["O", "2i", 0.2577, 0.2501, 0.9163], ["O", "2i", 0.2737, 0.774, 0.1168], ["O", "2i", 0.379, 0.9494, 0.6784], ["O", "2i", 0.4122, 0.3902, 0.6356]], "relaxed_in": "r²SCAN+U (U = 2.3 eV on Co)", "starting_structure": "a calculated one from the Materials Project"}, "ground_state": {"method": "r²SCAN+U", "program": "dft", "energy_above_hull_meV_per_atom": 0, "band_gap_eV": 3.58, "magnetic_order": "antiferromagnetic"}, "notes_on_the_results": {"notes": ["With 2% less and more volume (steps of 0.02 in ln V), and the shape and atoms relaxed, in the same magnetic order, the pressure changes by +1.03 and −1.14 GPa, which is a bulk modulus of 54.3 GPa. Each 1% of volume changes a by 0.21%, b by 0.22% and c by 0.55%, and the angles too.", "The r²SCAN+U gap changes by +12 meV when squeezed and by −9 meV when stretched, so dE/d ln V is −0.52 eV and dE/dP is 9.6 meV per GPa.", "The gap stays direct, so the least direct gap has nearly the same slope.", "The integral of the spin density's size, which is 0.34 μB per atom, changes by 0.00% when squeezed and by 0.00% when stretched, so d ln m/d ln V is 0.00.", "A slope of under 1 eV in the volume is within the method's error, so even its sign is unsure."]}, "run_times": {"this_property": ["r²SCAN+U relaxation in a fixed cell, 11 runs (36 atoms, 105 k-points, spin-polarised): from 2.1 min (2 steps) to 4.2 min (6 steps) on 16 vCPUs (AMD EPYC), summing to 36 min.", "r²SCAN+U single point with band energies, 3 runs (36 atoms, 105 k-points, spin-polarised): from 60 s to 72 s (both of those: bands at 74 k-points) on 16 vCPUs (AMD EPYC), summing to 3.3 min.", "Together these used 10 vCPU-hours."]}}